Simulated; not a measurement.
{"formula": "Cs3H2Br", "space_group": "P-3m1", "property": "effective masses", "method": {"name": "r²SCAN+rVV10 without spin–orbit coupling or phonons, as the bare bands' conductivity masses, averaged over each edge's carriers at 300 K", "program": "The DFT code and BoltzTraP2 26.3.1", "known_error": "In our tests against HSE06 with spin–orbit coupling, r²SCAN's mean masses were 8% off for the electrons of 12 semiconductors and 13% off for the holes of nine, which were mostly too light."}, "notes": ["A carrier's mass is the harmonic mean over directions.", "The distance to the next band is the least at one k-point, among the states within 0.1 eV of the edge.", "The remaining notes are on the crystal's structure and ground state.", "The gap in r²SCAN+rVV10 is typically 20 to 30% too narrow, by our tests."], "structure": {"cell": {"a": 4.672, "c": 11.492}, "sites": [["Cs", "1a", 0, 0, 0], ["Cs", "2d", "1/3", "2/3", 0.2991], ["H", "2d", "1/3", "2/3", 0.8503], ["Br", "1b", 0, 0, 0.5]], "relaxed_in": "r²SCAN+rVV10", "starting_structure": "a calculated one from the Open Quantum Materials Database"}, "values": {"electron_mass_mₑ": 0.53, "electron_masses_by_direction_mₑ": {"in the ab plane": 0.55, "along c": 0.49}, "electron_density_of_states_mass_mₑ": 0.52, "effective_density_of_conduction_states_at_300_K_per_cm3": 9.3e+18, "conduction_bottom_at": "Γ", "distance_to_the_next_conduction_band_eV": 1.3, "hole_mass_mₑ": 2.1, "hole_masses_by_direction_mₑ": {"in the ab plane": 1.5, "along c": 6.1}, "hole_density_of_states_mass_mₑ": 4.0, "effective_density_of_valence_states_at_300_K_per_cm3": 2e+20, "valence_top_at": "M", "distance_to_the_next_valence_band_eV": 0.38}, "ground_state": {"method": "r²SCAN+rVV10", "program": "dft", "energy_above_hull_meV_per_atom": 32, "magnetic_order": "none"}, "run_times": {"this_property": ["r²SCAN+rVV10 single point with band energies, 2 runs (6 atoms, 50 k-points): 3 s (bands at 3 k-points) and 6 s (bands at 31 k-points) on 4 vCPUs (Intel Xeon).", "r²SCAN+rVV10 single point with band energies, 4 runs (6 atoms, 50 k-points): from 4 s (bands at 320 k-points) to 10 s (bands at 191 k-points) on 16 vCPUs, summing to 29 s.", "BoltzTraP2, band interpolation and Boltzmann transport (6 atoms, 3 bands, 395 irreducible k-points): 12 s on 4 vCPUs (Intel Xeon).", "Together these used 9.1 vCPU-minutes."]}}